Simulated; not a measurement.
{"film": "amorphous Ga–Zn oxide (Ga:Zn = 1:1)", "defect": "an oxygen vacancy", "series": "Oxygen vacancies in amorphous Ga–Zn oxide (Ga:Zn = 1:1), from site to site", "method": "Plane-wave PAW DFT in our DFT code, at the one k-point (¼, ¼, ¼) and at the film's own fixed lattice. r²SCAN found the structures, with the middle of a smooth cutoff at 330 eV in the searches and then at 540 eV. HSE06, DD-PBE0 and HISS are single points at those structures, at 510 eV. DD-PBE0 has 1/ε∞ = 0.306 of exact exchange, by the film's calculated ε∞, and HISS is a double range-separated hybrid. An even number of electrons was relaxed without spin, and then tested for a lower magnetic state in r²SCAN, but in the hybrids only at saddles with a narrow gap. \"HSE06, relaxed\" is no single point, but has each structure converged again in HSE06. At each charge DFT relaxed starting structures about the site, and for a full shell that stayed there a learned potential proposed more. The lowest form at the site was taken, which needn't be the lowest in the cell. Where hops were searched, it then settled, step by step, into any lower minimum that it reaches with its electrons kept, either over less than 0.2 eV or, if that minimum is no hop away, by a way no higher than its lowest hop. Values are for the settled form unless they say otherwise. A vacancy lies at that O site of the perfect film which is left over when all O are matched to those by the least movement, so it can move while trapped electrons stay on some of the same metals. An ionised one often settles at another site, and its main level then includes that move. Annealing, which wasn't done, would let an ionised one find lower sites and the glass close up further about it, and so raise its levels. A formation energy has the Fermi level at the conduction edge, counts O from ½O₂ and H from ½H₂ at rest, and has Kumagai and Oba's correction for a charge's images. A level (q/q′) is the Fermi level at which those charges tie. Levels are counted from the same method's conduction edge in the perfect cell, with its atoms at rest, so a negative one is in the gap and a positive one in the band. That edge is at Γ, from a 2×2×2 mesh. Electrons that spread over more than a quarter of the atoms are the band's, and give no value. Atoms' shares and charges, lengths and harmonic wavenumbers are r²SCAN's. A free energy adds the ideal gas and three modes for each atom that comes or goes, and no other change in the film's vibrations or edges. To see whether the glass itself had relaxed, each full shell's form was undone, with any missing O put back in the best of up to 25 holes. A form one hop away wasn't, and may include such a gain. It's the end of one of the lowest few hops, and others may end lower. In, Ga and Zn count as bonded to O within 2.65, 2.35 and 2.5 Å, and to H within 2.45, 2.2 and 2.25. A bond to O is broken or made if it passes that by 0.15 Å on both sides. Coordinates are in Å from the O, the vacant site, the H or the middle of two H.", "film's_making": "The film is modelled by 8 cubic, periodic and stoichiometric cells of 162 atoms, with no surface and no hydrogen of their own. A learned potential cooled each from a melt, at 10 K/ps from 1,900 to 700 K, at no pressure. r²SCAN relaxed the cells to zero pressure, though a cube keeps a shear stress of about 1 GPa, and aged them: it put a vacancy (neutral, and +2) or a proton at each O, or a hydride beside each metal atom, relaxed, undid that and relaxed again, and kept any form that was over 0.04 eV lower with no O–O or metal–metal bond. A wider search can still find lower ones. A sputtered or ALD film isn't made so, and its structure may differ.", "known_errors": "At 34 sites r²SCAN's search was repeated with twice the effort and another seed. Of their 60 forms, 49 kept their energy within 0.05 eV. Seven came out lower, by up to 0.4 eV (about 30% of r²SCAN's gap), and four higher, by up to 0.75. Forms in five compositions were relaxed again in cells eight times as large, in r²SCAN at the lower cutoff and with no new search. Some bare vacancies then gave their electrons to the band, and fell by 0.4 to 1.5 eV (30% of r²SCAN's gap or more), so the small cell can hold forms that a film wouldn't. They were all three neutral ones whose filled level lay within 0.3 eV of the conduction edge, three of 13 from there to 0.7, and seven of nine at +1 within 0.6, but none of 13 deeper forms. With electrons kept at the defect, 39 levels moved by 0.05 eV (root mean square; 4% of that gap), and 81 formation energies by 0.06, but 20 others, in which more than five atoms move over 0.5 Å, by 0.18 (15%). At the same structures, 16 r²SCAN levels differed in VASP by 0.04 eV, and 40 formation energies by 0.07 (root mean squares; 3 and 5% of the gap). From each method's conduction edge, 29 levels lay on average 0.57 eV higher in r²SCAN than in the RPA with G₀W₀'s edge, and 0.40 higher in HSE06 (19 and 14% of G₀W₀'s gap). DD-PBE0's and HISS's differed from the RPA's by 2 and 5% of it (root mean squares), though their gaps are 17% wider. Where the ionised vacancy barely stays at its site, how far it settles depends on the search. ", "lab_check": "We found no measured thermodynamic level or formation energy of this defect in an amorphous film, so those and their trends with composition are unchecked. In crystalline ZnO, each method makes the vacancy deep, with no stable +1 charge, as is observed. Its filled level's depth there was 32% (1.0 eV) less than its absorption peak's energy in HSE06, which misses our bar of 0.8 eV, and 9 to 11% less in DD-PBE0 and HISS. With no bar set, 53 neutral vacancies' filled levels in amorphous InGaZnO₄ were compared with the mean optical depths of states in two sorts of transistor, which were put down to vacancies only by comparison with DFT. On average HSE06's were 17 and 31% too shallow, DD-PBE0's 36 and 13% too deep, and HISS's within 15%. HSE06's gap of amorphous InGaZnO₄ is 21% under measured ones, and DD-PBE0's and HISS's are 8 to 9% over.", "cell": {"atoms": "Ga36 Zn36 O90", "side_Å": 12.71, "film's_density_g/cm³": 5.17}, "site": "cell 3, site 80 (Ga2Zn), an O that was chosen at random, apart from its cell's others", "that_O_in_the_perfect_film": {"its_metals_(and_how_many_O_each_has)": "Ga at 1.82 Å (4 O), Ga at 1.86 Å (4 O), Zn at 2.01 Å (5 O)", "Bader_charge_e": -1.31, "electron's_potential_energy_over_the_mean_at_O_eV": -0.04, "atoms_within_3.5_Å_xyz": "O 0.00 0.00 0.00; Ga 0.55 -0.57 -1.64; Ga 0.67 -0.63 1.62; Zn -1.90 0.66 0.12; O -2.38 -1.31 0.77; O 1.40 0.93 -2.38; O 1.51 -2.14 -1.38; O -1.76 1.74 1.77; O 0.86 -2.49 1.54; O -0.59 -0.68 2.95; O 2.04 0.38 2.29; O -1.62 2.29 -1.39; O -0.72 -0.99 -2.89; Zn 0.23 2.57 -1.99; O 1.45 3.09 -0.65"}, "cell's_gap_eV": {"r²SCAN": 1.62, "HSE06": 2.84, "DD-PBE0": 4.11, "HISS": 3.76, "HSE06, relaxed": 2.87}, "calculated_static_permittivity_in_the_correction": 10.8, "charges": [{"charge": "+2", "starting_structures": "28, of which 2 went to another place or bonding", "film's_change": {"furthest_move": "O by 1.61 Å", "move_over_0.5_Å": "2 O, 1 Ga and 1 Zn", "bonds_broken": "2 Zn–O", "bonds_made": "2 Ga–O and 2 Zn–O"}, "atoms_within_3.5_Å_xyz": "O -0.95 -0.35 -1.44; Zn -1.91 0.64 0.00; Ga 0.72 -0.57 -2.02; O -2.40 -1.24 0.87; Ga 1.23 -0.98 2.38; O -1.68 1.66 1.68; O 1.56 -2.05 -1.33; O 1.51 1.15 -2.22; O -0.35 -0.73 3.13; O -1.72 2.41 -1.39; O 1.00 -2.62 1.69; Zn 0.13 2.69 -1.91; O 1.34 3.13 -0.56; O 2.39 0.32 2.50", "formation_energy_eV": {"r²SCAN": 5.56, "HSE06": 5.94, "DD-PBE0": 7.05, "HISS": 6.92, "HSE06, relaxed": 5.98}, "of_which_the_images'_correction_in_r²SCAN_eV": 0.54, "a_lower_form_one_hop_away": {"hop": "the vacancy moves", "barrier_in_r²SCAN_eV": 0.79, "formation_energy_eV": {"r²SCAN": 3.54, "HSE06": 3.78, "DD-PBE0": 4.86, "HISS": 4.62, "HSE06, relaxed": 3.81}}}, {"charge": "+1", "starting_structures": "5, of which 1 gave electrons to the conduction band", "trapped_electrons": {"of_the_highest_filled_level": "Ga with 3 O has 35% (and gains 0.55 e), Zn with 4 O has 10% (and gains 0.11 e)", "closest_of_those_metals": "Ga–Zn at 3.16 Å, against 3.25 in the perfect film"}, "film's_change": {"furthest_move": "Ga by 0.79 Å", "move_over_0.5_Å": "1 Ga"}, "trapped_electrons'_Kohn–Sham_level_eV": {"r²SCAN": -1.35, "HSE06": -2.06, "DD-PBE0": -3.19, "HISS": -2.68, "HSE06, relaxed": -2.01}, "formation_energy_eV": {"r²SCAN": 5.45, "HSE06": 5.63, "DD-PBE0": 6.26, "HISS": 6.4, "HSE06, relaxed": 5.65}, "of_which_the_images'_correction_in_r²SCAN_eV": 0.14}, {"charge": "0", "starting_structures": "24", "trapped_electrons": {"in_a_bond_whose_level_is_mixed_with_r²SCAN's_highest_valence_state,_or_lies_under_it": "Ga with 3 O (and gains 0.70 e), Ga with 3 O (and gains 0.53 e)", "closest_of_those_metals": "Ga–Ga at 2.63 Å, against 3.26 in the perfect film"}, "film's_change": {"furthest_move": "Ga by 0.37 Å"}, "atoms_within_3.5_Å_xyz": "Ga 0.59 -0.50 -1.28; Ga 0.69 -0.58 1.35; Zn -2.12 0.77 0.12; O -2.35 -1.22 0.64; O -0.57 -0.63 2.71; O 1.46 0.96 -2.24; O -0.63 -0.84 -2.69; O 1.50 -2.18 -1.42; O 2.01 0.40 2.23; O 0.88 -2.49 1.49; O -1.76 1.79 1.74; O -1.66 2.24 -1.35; Zn 0.20 2.58 -1.97; O 1.37 3.05 -0.58", "trapped_electrons'_Kohn–Sham_level_eV": {"HSE06": -2.57, "DD-PBE0": -3.72, "HISS": -3.24, "HSE06, relaxed": -2.55}, "formation_energy_eV": {"r²SCAN": 4.2, "HSE06": 4.07, "DD-PBE0": 4.21, "HISS": 4.57, "HSE06, relaxed": 4.07}, "a_lower_form_one_hop_away": {"hop": "the vacancy moves", "barrier_in_r²SCAN_eV": 1.62, "formation_energy_eV": {"r²SCAN": 3.33, "HSE06": 3.19, "DD-PBE0": 3.32, "HISS": 3.68, "HSE06, relaxed": 3.18}}}], "level_(+2/0)_from_the_conduction_edge_eV": {"r²SCAN": -0.68, "HSE06": -0.94, "DD-PBE0": -1.42, "HISS": -1.17, "HSE06, relaxed": -0.95}, "that_level_with_the_lower_forms_one_hop_away_eV": {"r²SCAN": -0.1, "HSE06": -0.29, "DD-PBE0": -0.77, "HISS": -0.47, "HSE06, relaxed": -0.31}, "stable_charge_at_the_conduction_edge,_before_any_hop": {"r²SCAN": "0", "HSE06": "0", "DD-PBE0": "0", "HISS": "0", "HSE06, relaxed": "0"}, "those_methods_agree_on_it": true, "levels_with_every_charge_at_the_chosen_site_eV": {"(+2/+1)": {"r²SCAN": -0.12, "HSE06": -0.31, "DD-PBE0": -0.79, "HISS": -0.52, "HSE06, relaxed": -0.33}, "(+1/0)": {"r²SCAN": -1.25, "HSE06": -1.56, "DD-PBE0": -2.05, "HISS": -1.83, "HSE06, relaxed": -1.58}}, "correlation_energy_U_there,_the_second_electron's_level_less_the_first's_eV": {"r²SCAN": -1.13, "HSE06": -1.25, "DD-PBE0": -1.26, "HISS": -1.31, "HSE06, relaxed": -1.25}, "note_on_the_runs": "A run of rough relaxations has up to four, with the time of all and the steps of the longest.", "run_times": ["rough r²SCAN relaxations of a search, in our DFT code, 28 runs (161 to 162 atoms): 110 to 1,896 s each on 4 vCPUs (AMD EPYC, Intel Xeon).", "relaxations with a learned potential, and not DFT, 2 runs (161 atoms): 5 to 6 s each on one shared H100.", "r²SCAN relaxation and single point, in our DFT code, 4 runs (161 to 162 atoms): 249 to 425 s each on 8 vCPUs (AMD EPYC, Intel Xeon).", "single points in HSE06, DD-PBE0, HISS, with the search for lower states, in our DFT code, 4 runs (161 to 162 atoms): 38 to 116 s each on one H100.", "HSE06 relaxation and single point, in our DFT code, 4 runs (161 to 162 atoms): 20 to 56 s each on one H100.", "the molecule O₂ in each method, in our DFT code (2 atoms): 79 s on one H200.", "r²SCAN force constants by finite differences, in our DFT code (162 atoms): 655 s on 8 vCPUs (Intel Xeon).", "single points in r²SCAN, HSE06, DD-PBE0, HISS, with the search for lower states, in our DFT code (162 atoms): 125 s on one H100.", "single points in HSE06, with the search for lower states, in our DFT code (162 atoms): 37 s on one H100."]}